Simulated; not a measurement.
{"formula": "CoSbO2I", "space_group": "P2_1/m", "property": "refractive index and optical absorption", "method": {"name": "r²SCAN+U+rVV10 by independent particles, moved to HSE06's gap, without excitons, local fields, phonons or spin–orbit coupling", "program": "dft", "known_error": "We have no test on magnets, and in our tests on 54 other crystals with direct gaps over 1.2 eV, it missed the refractive index measured below the gap by 3% on average."}, "notes": ["Spin–orbit coupling, which is left out, narrows the band gap by an estimated 0.21 eV, and may move the onsets by as much.", "The onsets share the error of HSE06's gap. In our tests on 44 magnetic insulators of 3d metals, HSE06 missed the measured gap, mostly an edge of absorption, by 0.7 eV on average, and was usually too wide.", "The remaining notes are on the crystal's structure and ground state.", "In our tests on oxides, the gap in r²SCAN with a U missed measured ones by 0.5 eV on average, and was about as often too wide as too narrow.", "With spin–orbit coupling a gap in r²SCAN+U+rVV10 is usually too narrow, so it needn't be nearer the real one than the gap without.", "r²SCAN+U+rVV10 can choose the wrong magnetic order, or give one to a crystal that really has none."], "structure": {"cell": {"a": 7.016, "b": 3.984, "c": 7.241, "beta": 91.08}, "sites": [["Co", "2e", 0.0834, 0.25, 0.1274], ["Sb", "2e", 0.1687, 0.25, 0.6163], ["O", "2e", 0.0162, 0.25, 0.8549], ["O", "2e", 0.9599, 0.25, 0.4003], ["I", "2e", 0.4412, 0.25, 0.2326]], "relaxed_in": "r²SCAN+U+rVV10 (U = 2.3 eV on Co)", "starting_structure": "a guess, made by putting other elements into a known structure and scaling its cell"}, "values": {"refractive_index_at_long_wavelengths": 2.29, "electronic_permittivity": 5.25, "refractive_index_at_589_nm": 2.43, "refractive_index_at_589_nm_by_polarisation": {"along b": 2.3, "nearly perpendicular to the ab plane": 2.46, "at 4° from a": 2.51}, "birefringence_at_long_wavelengths": 0.162, "birefringence_at_589_nm": 0.213, "abbe_number": null, "onset_of_direct_absorption_at_1_per_μm_eV": 2.9, "onset_above_band_gap_eV": 0.17, "onset_of_direct_absorption_at_10_per_μm_eV": 3.34, "direct_absorption_at_589_nm_per_μm": 0, "efficiency_of_an_ideal_solar_cell_0.5_μm_thick_by_direct_absorption_percent": 5.8}, "ground_state": {"method": "r²SCAN+U+rVV10", "program": "dft", "energy_above_hull_meV_per_atom": 74, "magnetic_order": "antiferromagnetic"}, "notes_on_the_results": {"notes": ["Every transition is moved up by 0.72 eV, which makes the least direct gap 2.74 eV, as in HSE06. That is also its band gap.", "The transition across r²SCAN+U+rVV10's least direct gap is forbidden or nearly so: its Kane energy 2|p|²/m is under 0.01 eV. The first transition at that point whose mean Kane energy is 1 eV or more lies 1.85 eV higher.", "Some polarisation reaches 1 per μm at 2.85 eV, and at 2.94 eV all of them do, a spread of 0.10 eV. The first polarisation lies at 30° from a and the last at 20° from b, 82° apart.", "Up to 10 eV, the mean ε₂, smoothed by 0.1 eV, has a peak of 7.5 at 5.7 eV.", "The mean index rises by 0.1329 from 656 to 486 nm, for an Abbe number of 10.8, which doesn't count, since the crystal absorbs at or near those wavelengths.", "Sunlight (AM1.5G) offers 3.7 mA/cm² above the band gap of 2.74 eV, of which a film 500 nm thick on a mirror, with no reflection at its front, absorbs 2.6. With only the radiative loss of a perfect absorber with that gap, a film's efficiency would be 5.8%.", "In a magnet one shift for all transitions is crude, and those within an ion's own shell, which colour many such crystals, are missing. Its magnetic order, with its orbitals, has less symmetry than the given structure, and so adds to any difference between polarisations. Domains, or warmth, would average that part out. Local fields would lower the index and the absorption most for light polarised perpendicular to its layers. In our tests on four layered semiconductors, that index less the one within the layers was 0.2 to 0.6 too high, so a large birefringence may be half the real one, and a small one many times too small or of the wrong sign. If p, d or f levels of Sb and I form a band edge, spin–orbit coupling mixes them, which can brighten a weak or forbidden transition, though not one that parity forbids, and can shrink the spread between polarisations."]}, "run_times": {"this_property": ["HSE06 single point with band energies (20 atoms, 3×3×3 k-mesh, bands at 10 k-points, spin-polarised): 7.7 min on 16 vCPUs (Intel Xeon).", "r²SCAN+U+rVV10 single point with independent-particle optics (20 atoms, 96 k-points, 48-point k-mesh for the optics, 220 bands, k·p interpolation between the k-points, spin-polarised): 4.4 min on 16 vCPUs (Intel Xeon).", "r²SCAN+U+rVV10 single point with independent-particle optics (20 atoms, 96 k-points, 1 k-point for the optics, 53 empty bands, spin-polarised): 2.5 min on 16 vCPUs (Intel Xeon).", "Together these used 3.9 vCPU-hours."]}}